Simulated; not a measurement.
{"material": "amorphous B₇₃N₂₇ at 2.450 g/cm³", "nominal_atomic_percent": {"B": 73.0, "N": 27.0}, "how_its_cells_were_made": "Learned potentials (NEPs) cooled 6 melts of about 100 atoms (starting temperature 3600 to 3700 K) at 7.8 to 8.2 K/ps, at the stated density. Of several coolings of each, the amorphous one of lowest energy was annealed by the learned potential PET-MAD. The amorphous ones were 5 from NEP89. VASP, in r²SCAN+rVV10 without spin, then relaxed each glass's atoms at 0 K. Springs hindered gas molecules from forming while it was hot. The density is an input. So fast a quench leaves far more dangling bonds than a real film has, and the composition may really crystallise or unmix.", "remarks": ["Some of these results are doubtful; see the notes after them."], "cell": "Number 1 of 5. One cell's values scatter about the glass's.", "atoms_in_the_cell": {"B": 73, "N": 27}, "structure": {"method": "A learned potential's quench, last relaxed in r²SCAN+rVV10 by our DFT code.", "cubic_cell_side_angstrom": 9.249, "positions_angstrom": {"B": [[6.92, 0.89, 3.96], [7.58, 7.38, 1.26], [4.83, 6.87, 1.82], [3.77, 4.84, 3.51], [5.17, 3.65, 3.87], [6.44, 4.07, 2.7], [6.95, 7.48, 7.76], [7.91, 7.52, 5.02], [2.06, 8.52, 2.26], [1.02, 5.13, 4.7], [3.89, 6.18, 4.69], [1.98, 6.97, 2.76], [2.11, 4.18, 3.41], [9.17, 1.04, 5.34], [3.66, 6.54, 3.0], [8.46, 2.19, 3.12], [6.43, 7.15, 2.45], [8.0, 3.97, 5.29], [0.35, 0.85, 7.67], [7.94, 3.7, 3.41], [6.36, 8.55, 5.3], [4.93, 0.77, 2.65], [2.32, 1.85, 8.56], [4.26, 7.53, 0.28], [4.83, 3.94, 2.26], [4.15, 3.21, 8.8], [3.46, 8.66, 1.33], [6.07, 2.99, 6.81], [5.57, 7.87, 6.87], [1.05, 6.83, 4.23], [1.01, 6.21, 7.63], [6.68, 4.52, 4.27], [2.58, 5.4, 2.19], [6.01, 7.63, 0.5], [6.66, 2.8, 8.94], [7.44, 5.73, 1.63], [0.47, 8.15, 9.23], [2.71, 4.59, 7.26], [6.41, 7.36, 4.11], [6.83, 6.03, 5.07], [9.03, 5.36, 7.0], [5.24, 8.58, 8.52], [4.13, 1.35, 6.93], [4.87, 2.21, 4.6], [0.49, 1.26, 0.85], [3.49, 9.09, 4.93], [1.56, 1.66, 3.62], [0.98, 5.52, 2.94], [2.75, 4.58, 4.94], [2.81, 7.51, 4.32], [5.83, 5.35, 1.71], [7.07, 1.33, 1.45], [6.83, 6.15, 0.08], [7.92, 6.66, 6.49], [8.05, 4.08, 7.71], [5.77, 0.86, 5.11], [3.9, 8.3, 7.27], [5.79, 5.13, 8.07], [3.05, 4.61, 0.71], [8.8, 4.68, 2.08], [2.67, 2.54, 1.62], [9.15, 6.16, 1.59], [2.29, 6.19, 5.42], [4.98, 0.87, 0.07], [2.66, 7.28, 7.72], [8.54, 3.37, 1.01], [5.11, 6.05, 0.21], [1.75, 2.48, 6.18], [6.12, 6.17, 6.74], [7.44, 5.73, 7.83], [0.09, 9.03, 3.62], [5.3, 6.86, 5.39], [7.74, 8.48, 6.56]], "N": [[3.9, 3.36, 1.17], [9.04, 7.46, 1.03], [4.27, 0.61, 1.4], [3.51, 0.2, 6.36], [1.4, 1.85, 7.46], [1.36, 7.36, 8.38], [8.4, 0.95, 4.03], [8.76, 0.39, 6.57], [3.04, 4.23, 8.58], [2.12, 2.75, 2.94], [7.98, 3.35, 8.95], [7.4, 3.38, 6.53], [0.2, 0.31, 9.02], [9.25, 4.61, 5.63], [2.38, 6.0, 6.95], [6.28, 1.61, 0.29], [8.54, 1.89, 1.62], [6.38, 0.87, 2.63], [5.57, 3.57, 8.18], [1.24, 0.32, 2.93], [1.8, 1.92, 0.66], [3.82, 1.79, 8.33], [2.67, 3.65, 6.14], [4.38, 0.82, 4.12], [9.16, 7.81, 4.26], [1.15, 1.77, 5.05], [5.22, 1.96, 6.14]]}}, "density": {"method": "It's an input.", "g_per_cm3": 2.45}, "pressure": {"method": "The static pressure at that density, in r²SCAN+rVV10 by our DFT code.", "known_error": "It was within 1.5 GPa of VASP's in 19 films. It depends on the quench, and isn't a prediction of a deposited film's stress.", "gpa": 0.3}, "thermal_conductivity": {"method": "Calculated by the harmonic theory of Allen and Feldman, in r²SCAN+rVV10 without spin, by our plane-wave PAW DFT code. That relaxed the cell's atoms again at its volume, to 0.003 eV/Å, and found its force constants by perturbation theory, at 500 eV and the k-point (¼, ¼, ¼). They were interpolated to 4×4×4 wavevectors, with the long-ranged forces of the Born charges. A mode's diffusivity sums its couplings to the others by the heat flux, and we gave that sum's delta function a Gaussian's standard deviation of 2.3 meV, which is four spacings of the lower half of the modes. The modes have Bose–Einstein statistics, and the structure is frozen at every temperature. Anharmonicity, the long free paths of sound waves, any electrons' heat and a film's interfaces are left out.", "known_error": "It failed its check, and can read far too low. For 17 films of silicon nitride, silicon and carbon at room temperature, it gave a median 0.7 of the measured value, and 0.4 to 1.0 for eight in ten. It told them apart no better than one constant does. Hydrogenated silicon came out at a third of the measured value, and a bulk diamond-like carbon at under a tenth. Three carbon films read 0.8 to 1.5 at room temperature, and 0.4 to 0.9 at 100 K.", "cautions": ["Some of these results are doubtful; see the notes after them."], "at_300_k_w_per_m_k": 1.65, "along_x_y_and_z_at_300_k_w_per_m_k": [1.46, 1.55, 1.94], "by_temperature_w_per_m_k": {"100 K": 0.439, "150 K": 0.789, "200 K": 1.12, "250 K": 1.41, "300 K": 1.65, "400 K": 1.99, "500 K": 2.21, "600 K": 2.35}, "notes_on_the_results": {"cautions": ["In this cell, halving or doubling the Gaussian changes the value at 100 K by 23%."]}}, "dielectric_response": {"method": "Perturbation theory in r²SCAN+rVV10 by our DFT code, on a shifted 2×2×2 mesh, with the ions' part from the harmonic modes at Γ. One soft mode can dominate that part in a cell.", "known_error": "These weren't checked against measurements, and defect levels in a quenched cell's gap can inflate them. In 16 cells the electronic constant was a median 7% above that of a method in VASP, and the static one 11%.", "electronic_dielectric_constant": 9.02, "static_dielectric_constant": 12.2, "mean_born_charges_e": {"B": 0.89, "N": -2.41}}, "notes_on_the_results": {"remarks": ["1 of the 6 melts ended with crystallites or stacked layers, and is left out."]}, "run_times": ["r²SCAN+rVV10 relaxation, perturbation theory with a field and Allen–Feldman sums in our DFT code (100 atoms): 412 s on 16 vCPUs (AMD EPYC)."]}